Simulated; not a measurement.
{"formula": "YB4", "space_group": "P4/mbm", "property": "relaxed structure and ground state", "method": {"name": "r²SCAN", "program": "ABINIT 10.8.3", "in_general": "The crystal is relaxed with density functional theory in ABINIT, a plane-wave PAW code, using r²SCAN, a meta-GGA functional, with spin. DFT starts from a learned potential's guess (PET-MAD or PET-OMat) where that lies near the starting structure, and from the starting structure too where the guess goes far. A few collinear magnetic orders are tried wherever a moment survives, and the relaxation keeps the starting symmetry unless such an order lowers it. All this is at 0 K, for perfectly ordered crystals, without zero-point energy, spin–orbit coupling, a Hubbard U or long-range dispersion forces. ABINIT's PAW files are the JTH set, which was made with PBE."}, "structure": {"cell": {"a": 7.104, "c": 4.017}, "sites": [["Y", "4g", 0.1824, 0.6824, 0], ["B", "4e", 0, 0, 0.2029], ["B", "4h", 0.4127, 0.9127, 0.5], ["B", "8j", 0.0386, 0.1758, 0.5]], "relaxed_in": "r²SCAN", "starting_structure": "a calculated one from the Materials Project", "before_relaxation": {"space_group": "P4/mbm", "cell": {"a": 7.104, "c": 4.019}, "sites": [["Y", "4g", 0.1823, 0.6823, 0], ["B", "4e", 0, 0, 0.203], ["B", "4h", 0.4128, 0.9128, 0.5], ["B", "8j", 0.0383, 0.1758, 0.5]]}}, "values": {"volume_Å3_per_atom": 10.13, "density_g_per_cm3": 4.33, "formation_energy_eV_per_atom": -0.661, "band_gap_eV": 0.0, "magnetic_order": "none"}, "notes_on_the_results": {"notes": ["Relaxed YB₄: space group P4/mbm, 20 atoms in the primitive cell, 10.13 Å³ per atom, 4.33 g/cm³", "Neighbours: Y has 18 B at 2.73 to 3.06 Å and 5 Y (1 at 3.66 and 4 at 3.68 Å). B1 has 5 B (1 at 1.63 and 4 at 1.75 Å) and 4 Y at 2.73 Å. B2 has 3 B (2 at 1.72 and 1 at 1.75 Å) and 6 Y (4 at 2.86 and 2 at 3.06 Å). B3 has 5 B (1 at 1.72, 2 at 1.75 and 2 at 1.81 Å) and 4 Y (2 at 2.74 and 2 at 2.82 Å).", "Formation energy: −0.661 eV per atom, from hcp Y (space group P6_3/mmc, ferromagnetic in r²SCAN, unlike the real metal; the moments lower it by about 40 meV per atom) and α-rhombohedral B (space group R-3m).", "Magnetism: no moments survive from a start with parallel spins.", "Band gap (r²SCAN): none, so it is a metal. Its electrons could fill whole bands, but these overlap the next by at least 0.78 eV. The density of states at the Fermi level, averaged over about 0.1 eV, is 0.10 per eV per atom."]}, "run_times": {"this_calculation": ["ABINIT, r²SCAN single point, 2 runs (20 atoms): 1.9 min (24 k-points, spin-polarised, light settings) and 4.1 min (216 k-points) on 16 vCPUs.", "The learned potential PET-OMat, finite-difference Hessian to precondition DFT's relaxation (20 atoms): 9 s on 4 vCPUs (Intel Xeon).", "ABINIT, r²SCAN relaxation (20 atoms, 90 k-points, 2 steps): 5.6 min on 16 vCPUs (Intel Xeon).", "ABINIT, r²SCAN single point with band energies (20 atoms, 216 k-points, bands at 69 k-points): 5.4 min on 16 vCPUs (Intel Xeon).", "Together these used 4.6 vCPU-hours."]}}